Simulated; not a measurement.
{"material": "TiN(001) on LiTaO₃(11−20) (lithium niobate structure)", "family": "metal films on oxides and halides", "design": {"metal": "TiN(001)", "substrate": "LiTaO3(11-20)"}, "interface": "TiN(001) on LiTaO₃(11−20) (lithium niobate structure)", "metal_structure": "rock salt", "model": "A clean film on a clean face, at 0 K. It is strained to a common cell with at least six of its atoms to a layer, and never to a smaller one or a multiple of that, even where the two lattices match, so it usually meets the face at many different sites. The work of adhesion is the work to part them, or twice the metal's surface energy if that is less. The contact angle follows from it by the Young–Dupré equation.", "method": "r²SCAN+rVV10 with PAW, in the DFT code. The learned potential PET-MAD searched for the face's reconstruction and the film's placing, and DFT relaxed the lowest that it found, with the ceramic's lower half held and the film's outer layers rigid. There is no dipole correction. The search had left different reconstructions on the slab's top and its underside, and the film was laid on each. The first is the top's, and the second is the underside's, copied to the top. The work is counted from the more stable interface, which is the first, to the lower of the two bare slabs and of the two free films. The structures, the distances and the work before the sides relax are that interface's. The ceramic's surface energy is that of a slab with the lower of those two reconstructions on both sides, by r²SCAN+rVV10, with its own PAW datasets and a smooth cutoff centred on 540 eV. Each material's crystal, the ceramic's surface energy and the metal's were calculated once beforehand, and aren't among this design's timed runs. The crystals are from the DFT code, and a surface energy whose method isn't given above is from the DFT code.", "check_against_measurements": {"summary": "The work of adhesion was compared with published wetting, mostly read at second hand (Harding 1970, Ogino 1973, Li 1992, Gladkikh 2015, and others). Nearly all is of liquid drops, whose works were divided by 0.78, the median ratio of the liquids' measured tensions to the calculated surface energies. On 46 pairs, changes were 0.73 J/m² off, against 0.84 for predicting none, but changes of substrate alone were no better than predicting none, and Fe, Co and Ni on silica came out about 1 J/m² too low. So the least change is supported only for a change of metal. A single contact angle, fitted to all pairs, does better, at 0.60. Pairs that reacted in the laboratory were left out, though some are allowed here, such as Ti on MgO. The angle was not scored, and the height and the barrier are unchecked. Three pairs that were found later, on Y₂O₃ and BaTiO₃, were missed by 0.4 to 0.6 J/m², and leave those figures nearly as they are. Only 16 of the listed crystals were compared, so the rest are unchecked, as are films of Sb, Bi and compounds.", "properties": {"work of adhesion": {"bar": "missed, with an error in a change of 0.73 J/m² where at most 0.45 was allowed, and 73% of signs right where 80% were needed", "least_change_taken_as_resolved": "0.8 J/m²"}}, "failed": {"a work of adhesion's change between two substrates": "an error in a change of 0.68 J/m², against a bar of 0.45 and 0.60 for predicting no change"}}, "warnings": ["A barrier below about 1 eV may be no barrier at all, since r²SCAN's Fermi level stops near its own conduction edge, which lies up to 0.8 eV below HSE06's.", "There is no Hubbard U, and no spin unless the metal is a magnet, so electrons that pass to the oxide's cations are poorly described.", "The film is perfectly ordered, and none of its elements is let gather at a face. Its contact angle is only formal."], "caution": "Some of these results are doubtful; see the notes after them.", "work_of_adhesion_J_per_m2": 1.46, "work_to_part_J_per_m2": 1.46, "work_to_part_before_sides_relax_J_per_m2": 3.02, "work_to_part_by_PET_MAD_J_per_m2": null, "given_back_as_sides_relax_J_per_m2": null, "contact_angle_degrees": 100, "metal_surface_energy_J_per_m2": 1.78, "ceramic_surface_energy_mean_of_both_faces_J_per_m2": 1.48, "first_layer_above_highest_ceramic_atom_angstrom": 1.91, "first_layer_to_nearest_ceramic_atom": {"N–O": {"least_angstrom": 2.64, "mean_angstrom": 2.82, "film_atoms": 9, "film_atoms_near_the_least": 9, "near_means_within_angstrom": 0.35}, "N–Li": {"least_angstrom": 2.46, "mean_angstrom": 3.29, "film_atoms": 9, "film_atoms_near_the_least": 3, "near_means_within_angstrom": 0.35}, "N–Ta": {"least_angstrom": 2.14, "mean_angstrom": 3.28, "film_atoms": 9, "film_atoms_near_the_least": 2, "near_means_within_angstrom": 0.35}, "Ti–O": {"least_angstrom": 1.92, "mean_angstrom": 2.34, "film_atoms": 9, "film_atoms_near_the_least": 6, "near_means_within_angstrom": 0.35}, "Ti–Li": {"least_angstrom": 3.14, "mean_angstrom": 3.29, "film_atoms": 9, "film_atoms_near_the_least": 9, "near_means_within_angstrom": 0.35}, "Ti–Ta": {"least_angstrom": 3.01, "mean_angstrom": 3.21, "film_atoms": 9, "film_atoms_near_the_least": 7, "near_means_within_angstrom": 0.35}}, "in_the_top_angstrom_of_a_cell_of_the_bare_face": "3 O, 2 Li and 1 Ta, for the reconstruction under the film", "area_angstrom2": 81.3, "film_principal_strains": [0.0237, -0.0114], "angle_as_laid_between_film_shortest_in_plane_bond_and_face_shortest_repeat_degrees": 11.2, "k_mesh": [3, 3, 1], "electron_barrier_with_HSE06_edges_eV": 0.98, "ceramic_HSE06_gap_on_its_mesh_eV": 5.5, "barrier_range_over_the_middle_atoms_eV": 1.23, "barrier_definition": "The bulk's HSE06 conduction edge, lined up on the electrostatic potential at the slab's middle atoms, less the slab's r²SCAN+rVV10 Fermi level. The range is the span of those atoms' line-ups. That span is between single sites of a thin, relaxed slab, and isn't the mean's error. In 173 test designs the innermost atoms alone moved the mean by at most about 0.25 eV.", "crystals": ["LiTaO₃ is indexed in R3c, with a = 5.116 Å, c = 13.763 Å, as DFT relaxed it. It started from the Crystallography Open Database's entry 2101846, which PET-MAD relaxed first."], "structure_relaxed_by_PET_MAD": {"cell_angstrom": [[-6.998, 5.435, 0.0], [-7.961, -5.435, 0.0], [0.0, 0.0, 29.616]], "elements": ["O", "O", "O", "O", "O", "O", "Li", "Li", "Li", "Li", "Ta", "Ta", "Ta", "Ta", "O", "O", "O", "O", "O", "O", "O", "O", "O", "O", "O", "O", "Li", "Li", "Li", "Li", "Ta", "Ta", "Ta", "Ta", "O", "O", "O", "O", "O", "O", "O", "O", "O", "O", "O", "O", "Li", "Li", "Li", "Li", "Ta", "Ta", "Ta", "Ta", "O", "O", "O", "O", "O", "O", "O", "O", "O", "O", "O", "O", "Li", "Li", "Li", "Li", "Ta", "Ta", "Ta", "Ta", "O", "O", "O", "O", "O", "O", "Ti", "Ti", "Ti", "Ti", "Ti", "Ti", "Ti", "Ti", "Ti", "N", "N", "N", "N", "N", "N", "N", "N", "N", "Ti", "Ti", "Ti", "Ti", "Ti", "Ti", "Ti", "Ti", "Ti", "N", "N", "N", "N", "N", "N", "N", "N", "N", "Ti", "Ti", "Ti", "Ti", "Ti", "Ti", "Ti", "Ti", "Ti", "N", "N", "N", "N", "N", "N", "N", "N", "N", "Ti", "Ti", "Ti", "Ti", "Ti", "Ti", "Ti", "Ti", "Ti", "N", "N", "N", "N", "N", "N", "N", "N", "N"], "positions_angstrom": [[-5.466, 0.146, 5.868], [-12.945, 0.146, 5.868], [-8.052, -0.55, 6.548], [-7.571, 4.885, 6.548], [-7.205, 2.365, 6.185], [-7.687, -3.07, 6.185], [-6.702, -1.518, 5.5], [-6.221, 3.917, 5.5], [-11.514, -0.266, 7.16], [-4.035, -0.266, 7.16], [-8.926, -2.094, 7.436], [-8.445, 3.341, 7.436], [-6.665, 0.72, 7.097], [-7.146, -4.715, 7.097], [-10.702, -1.953, 7.128], [-3.223, -1.953, 7.128], [-13.277, -0.723, 8.332], [-5.798, -0.723, 8.332], [-8.872, -3.904, 8.319], [-8.391, 1.531, 8.319], [-8.604, -1.261, 9.078], [-8.123, 4.174, 9.078], [-5.748, 1.802, 8.541], [-6.229, -3.633, 8.541], [-3.409, 0.478, 9.152], [-10.888, 0.478, 9.152], [-4.297, 3.025, 8.436], [-4.778, -2.41, 8.436], [-7.641, -2.754, 9.97], [-7.16, 2.681, 9.97], [-5.335, 0.293, 9.916], [-12.814, 0.293, 9.916], [-1.669, 0.529, 9.919], [-9.148, 0.529, 9.919], [-7.137, 0.518, 10.551], [-7.619, -4.917, 10.551], [-9.756, -3.256, 10.812], [-9.275, 2.178, 10.812], [-12.447, -1.279, 10.963], [-4.881, -1.254, 10.931], [-4.694, 1.411, 11.489], [-12.154, 1.454, 11.433], [-9.491, -0.543, 11.532], [-2.078, -0.461, 11.598], [-6.913, 3.213, 11.933], [-7.357, -2.217, 11.844], [-7.38, -0.081, 12.346], [-7.058, 5.508, 12.415], [-11.222, -0.184, 12.154], [-3.908, -0.112, 12.417], [-9.3, -2.363, 12.498], [-8.849, 3.261, 12.426], [-5.049, 2.941, 12.509], [-5.526, -2.416, 12.42], [-11.14, -2.224, 13.108], [-3.619, -2.194, 13.134], [-13.451, -0.622, 13.36], [-5.672, -0.521, 13.461], [-9.014, -4.017, 13.495], [-8.259, 1.551, 13.401], [-8.637, -1.283, 14.007], [-8.365, 4.271, 14.27], [-5.418, 2.089, 14.267], [-6.072, -3.244, 14.054], [-3.438, 0.412, 15.468], [-10.913, 0.479, 13.868], [-11.483, -2.616, 15.184], [-10.314, 3.46, 15.195], [-7.458, -2.346, 15.292], [-7.139, 2.839, 14.754], [-5.45, 0.088, 15.258], [-12.714, 0.37, 14.687], [-1.41, 0.665, 15.348], [-9.154, 0.49, 14.613], [-7.374, 0.218, 15.677], [-7.391, -4.743, 15.709], [-9.611, -2.931, 15.746], [-9.722, 1.757, 15.85], [-11.982, -0.893, 15.838], [-5.189, -1.682, 15.773], [-8.083, 3.974, 17.97], [-10.425, 5.844, 17.817], [-12.289, 3.418, 17.76], [-14.151, 0.98, 17.808], [-12.732, 7.717, 17.975], [-14.615, 5.3, 17.798], [-16.498, 2.855, 17.726], [-9.953, 1.639, 17.809], [-18.825, 4.632, 17.805], [-14.815, 7.398, 17.835], [-10.171, 3.742, 17.79], [-12.074, 1.325, 17.724], [-5.999, 4.308, 17.832], [-12.497, 5.628, 17.656], [-14.393, 3.137, 17.68], [-8.333, 6.058, 17.595], [-16.703, 4.943, 17.724], [-10.653, 7.957, 17.784], [-5.961, 4.373, 19.933], [-8.316, 6.168, 19.85], [-10.217, 3.74, 19.905], [-12.077, 1.334, 19.883], [-10.6, 7.963, 19.903], [-12.506, 5.534, 19.868], [-14.395, 3.133, 19.852], [-14.86, 7.332, 19.937], [-16.706, 4.928, 19.882], [-8.084, 4.036, 19.917], [-10.41, 5.85, 19.877], [-12.296, 3.435, 19.859], [-14.17, 1.024, 19.875], [-12.733, 7.666, 19.917], [-14.61, 5.242, 19.869], [-16.485, 2.83, 19.846], [-9.96, 1.617, 19.89], [-18.819, 4.647, 19.889], [-8.076, 4.04, 22.003], [-10.409, 5.852, 22.003], [-12.285, 3.436, 22.003], [-14.161, 1.021, 22.003], [-12.741, 7.664, 22.003], [-14.617, 5.248, 22.003], [-16.493, 2.832, 22.003], [-9.952, 1.625, 22.003], [-18.826, 4.644, 22.003], [-14.846, 7.362, 22.004], [-10.18, 3.738, 22.004], [-12.056, 1.323, 22.004], [-5.972, 4.342, 22.004], [-12.513, 5.55, 22.004], [-14.389, 3.134, 22.004], [-8.304, 6.154, 22.004], [-16.722, 4.946, 22.004], [-10.637, 7.966, 22.004], [-5.972, 4.342, 24.116], [-8.304, 6.154, 24.116], [-10.18, 3.738, 24.116], [-12.056, 1.323, 24.116], [-10.637, 7.966, 24.116], [-12.513, 5.55, 24.116], [-14.389, 3.134, 24.116], [-14.846, 7.362, 24.116], [-16.722, 4.946, 24.116], [-8.076, 4.04, 24.116], [-10.409, 5.852, 24.116], [-12.285, 3.436, 24.116], [-14.161, 1.021, 24.116], [-12.741, 7.664, 24.116], [-14.617, 5.248, 24.116], [-16.493, 2.832, 24.116], [-9.952, 1.625, 24.116], [-18.826, 4.644, 24.116]]}, "structure_relaxed_by_DFT": {"cell_angstrom": [[-6.998, 5.435, 0.0], [-7.961, -5.435, 0.0], [0.0, 0.0, 29.616]], "elements": ["O", "O", "O", "O", "O", "O", "Li", "Li", "Li", "Li", "Ta", "Ta", "Ta", "Ta", "O", "O", "O", "O", "O", "O", "O", "O", "O", "O", "O", "O", "Li", "Li", "Li", "Li", "Ta", "Ta", "Ta", "Ta", "O", "O", "O", "O", "O", "O", "O", "O", "O", "O", "O", "O", "Li", "Li", "Li", "Li", "Ta", "Ta", "Ta", "Ta", "O", "O", "O", "O", "O", "O", "O", "O", "O", "O", "O", "O", "Li", "Li", "Li", "Li", "Ta", "Ta", "Ta", "Ta", "O", "O", "O", "O", "O", "O", "Ti", "Ti", "Ti", "Ti", "Ti", "Ti", "Ti", "Ti", "Ti", "N", "N", "N", "N", "N", "N", "N", "N", "N", "Ti", "Ti", "Ti", "Ti", "Ti", "Ti", "Ti", "Ti", "Ti", "N", "N", "N", "N", "N", "N", "N", "N", "N", "Ti", "Ti", "Ti", "Ti", "Ti", "Ti", "Ti", "Ti", "Ti", "N", "N", "N", "N", "N", "N", "N", "N", "N", "Ti", "Ti", "Ti", "Ti", "Ti", "Ti", "Ti", "Ti", "Ti", "N", "N", "N", "N", "N", "N", "N", "N", "N"], "positions_angstrom": [[-5.466, 0.146, 5.868], [-12.945, 0.146, 5.868], [-8.052, -0.55, 6.548], [-7.571, 4.885, 6.548], [-7.205, 2.365, 6.185], [-7.687, -3.07, 6.185], [-6.702, -1.518, 5.5], [-6.221, 3.917, 5.5], [-11.514, -0.266, 7.16], [-4.035, -0.266, 7.16], [-8.926, -2.094, 7.436], [-8.445, 3.341, 7.436], [-6.665, 0.72, 7.097], [-7.146, -4.715, 7.097], [-10.702, -1.953, 7.128], [-3.223, -1.953, 7.128], [-13.277, -0.723, 8.332], [-5.798, -0.723, 8.332], [-8.872, -3.904, 8.319], [-8.391, 1.531, 8.319], [-8.604, -1.261, 9.078], [-8.123, 4.174, 9.078], [-5.748, 1.802, 8.541], [-6.229, -3.633, 8.541], [-3.409, 0.478, 9.152], [-10.888, 0.478, 9.152], [-4.297, 3.025, 8.436], [-4.778, -2.41, 8.436], [-7.641, -2.754, 9.97], [-7.16, 2.681, 9.97], [-5.335, 0.293, 9.916], [-12.814, 0.293, 9.916], [-1.669, 0.529, 9.919], [-9.148, 0.529, 9.919], [-7.137, 0.518, 10.551], [-7.619, -4.917, 10.551], [-9.756, -3.256, 10.812], [-9.275, 2.178, 10.812], [-12.442, -1.282, 10.93], [-4.872, -1.268, 10.867], [-4.676, 1.402, 11.457], [-12.175, 1.48, 11.385], [-9.495, -0.539, 11.489], [-2.08, -0.457, 11.56], [-6.898, 3.205, 11.867], [-7.377, -2.21, 11.815], [-7.395, -0.096, 12.366], [-7.047, 5.517, 12.439], [-11.211, -0.161, 12.112], [-3.906, -0.079, 12.483], [-9.297, -2.418, 12.523], [-8.831, 3.278, 12.444], [-5.071, 2.916, 12.502], [-5.55, -2.351, 12.426], [-11.153, -2.242, 13.085], [-3.614, -2.186, 13.096], [-13.459, -0.663, 13.358], [-5.693, -0.569, 13.446], [-8.991, -4.021, 13.479], [-8.258, 1.54, 13.37], [-8.637, -1.265, 13.949], [-8.322, 4.246, 14.167], [-5.439, 2.03, 14.201], [-6.063, -3.3, 13.977], [-3.418, 0.394, 15.388], [-10.912, 0.47, 13.831], [-11.426, -2.668, 15.111], [-10.332, 3.481, 15.108], [-7.499, -2.429, 15.189], [-7.14, 2.836, 14.823], [-5.448, 0.11, 15.371], [-12.692, 0.342, 14.662], [-1.393, 0.575, 15.449], [-9.15, 0.497, 14.59], [-7.431, 0.193, 15.642], [-7.342, -4.696, 15.672], [-9.58, -2.923, 15.715], [-9.738, 1.797, 15.788], [-11.95, -0.949, 15.78], [-5.172, -1.741, 15.707], [-8.091, 3.974, 17.788], [-10.41, 5.85, 17.671], [-12.276, 3.456, 17.641], [-14.091, 1.0, 17.731], [-12.709, 7.746, 17.814], [-14.665, 5.282, 17.709], [-16.494, 2.831, 17.604], [-9.973, 1.647, 17.724], [-18.786, 4.636, 17.723], [-14.816, 7.403, 17.761], [-10.172, 3.75, 17.743], [-12.058, 1.326, 17.669], [-5.974, 4.322, 17.768], [-12.512, 5.617, 17.545], [-14.386, 3.142, 17.646], [-8.3, 6.099, 17.581], [-16.702, 4.951, 17.672], [-10.639, 7.959, 17.736], [-5.964, 4.366, 19.834], [-8.317, 6.16, 19.696], [-10.193, 3.751, 19.835], [-12.056, 1.343, 19.808], [-10.601, 7.967, 19.837], [-12.491, 5.547, 19.693], [-14.389, 3.14, 19.787], [-14.843, 7.353, 19.832], [-16.702, 4.941, 19.812], [-8.075, 4.054, 19.791], [-10.404, 5.857, 19.773], [-12.286, 3.435, 19.778], [-14.158, 1.03, 19.785], [-12.726, 7.666, 19.791], [-14.605, 5.253, 19.775], [-16.48, 2.841, 19.77], [-9.948, 1.63, 19.799], [-18.814, 4.652, 19.8], [-8.069, 4.047, 21.909], [-10.402, 5.859, 21.909], [-12.278, 3.443, 21.909], [-14.154, 1.028, 21.909], [-12.734, 7.67, 21.909], [-14.61, 5.255, 21.909], [-16.486, 2.839, 21.909], [-9.945, 1.632, 21.909], [-18.819, 4.651, 21.909], [-14.839, 7.368, 21.909], [-10.173, 3.745, 21.909], [-12.049, 1.33, 21.909], [-5.965, 4.349, 21.909], [-12.506, 5.557, 21.909], [-14.382, 3.141, 21.909], [-8.297, 6.161, 21.909], [-16.715, 4.953, 21.909], [-10.63, 7.972, 21.909], [-5.965, 4.349, 24.022], [-8.297, 6.161, 24.022], [-10.173, 3.745, 24.022], [-12.049, 1.33, 24.022], [-10.63, 7.972, 24.022], [-12.506, 5.557, 24.022], [-14.382, 3.141, 24.022], [-14.839, 7.368, 24.022], [-16.715, 4.953, 24.022], [-8.069, 4.047, 24.022], [-10.402, 5.859, 24.022], [-12.278, 3.443, 24.022], [-14.154, 1.028, 24.022], [-12.734, 7.67, 24.022], [-14.61, 5.255, 24.022], [-16.486, 2.839, 24.022], [-9.945, 1.632, 24.022], [-18.819, 4.651, 24.022]]}, "notes_on_the_results": {"warnings": ["The interface on the other reconstruction lies within 0.1 J/m² of this one, which is too near to tell which would form. It has a height of 1.83 Å. It has a barrier of 1.29 eV.", "The film lies on a reconstruction that, when bare, is 0.21 J/m² above the other. The work to part assumes that the face has time to rebuild as it's bared, and would be 1.67 J/m² if it hadn't.", "The face's reconstructions come from short searches, so the film or the bare face may prefer yet another."], "why_null": "work_to_part_by_PET_MAD_J_per_m2 and given_back_as_sides_relax_J_per_m2 weren't calculated for the slabs that give the work to part."}, "run_times": ["search of a film's placings with PET-MAD (152 atoms): 196 s on 16 vCPUs (AMD EPYC).", "r²SCAN+rVV10 relaxation of a slab, 5 runs (72 to 152 atoms): 42 to 656 s each on 16 vCPUs (AMD EPYC).", "r²SCAN+rVV10 single point of a bare slab, 2 runs (80 atoms): 105 to 159 s each on 16 vCPUs (Intel Xeon).", "r²SCAN+rVV10 single point of a bare film in the DFT code, 2 runs (72 atoms): 39 to 125 s each on 16 vCPUs (AMD EPYC, Intel Xeon).", "r²SCAN+rVV10 single point of a joined cell, 2 runs (152 atoms): 115 to 122 s each on 16 vCPUs (Intel Xeon).", "r²SCAN+rVV10 single point of a crystal (10 atoms): 14 s on 16 vCPUs (Intel Xeon).", "HSE06 single point of a crystal (10 atoms): 11 s on 16 vCPUs (AMD EPYC).", "search of a film's placings with PET-MAD (152 atoms): 193 s on 16 vCPUs (Intel Xeon).", "r²SCAN+rVV10 relaxation of a joined cell, 2 runs (152 atoms): 169 to 4,919 s each on 16 vCPUs (AMD EPYC, Intel Xeon).", "r²SCAN+rVV10 relaxation of a bare slab, 3 runs (80 atoms): 87 to 1,920 s each on 16 vCPUs (AMD EPYC, Intel Xeon).", "r²SCAN+rVV10 relaxation of a bare film in the DFT code, 2 runs (72 atoms): 113 to 457 s each on 16 vCPUs (AMD EPYC, Intel Xeon)."]}